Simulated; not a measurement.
{"material": "amorphous Si₆₅N₃₅ at 2.403 g/cm³", "family": "covalent amorphous films", "design": {"base": "Si", "second": "N", "second_percent": 35, "third": null, "third_percent": 0, "fourth": null, "fourth_percent": 0, "packing": 90}, "nominal_atomic_percent": {"N": 35.0, "Si": 65.0}, "method": "One cell of this glass, which learned potentials quenched from the melt and DFT then relaxed. One cell's values scatter about the glass's. Springs hindered gas molecules from forming while it was hot, and where there is Si they also hinder any O from bonding to C or H. The density is an input. So fast a quench leaves far more dangling bonds than a real film has, and the composition may really crystallise or unmix. VASP then calculated the cells in r²SCAN+rVV10 at one k-point, without spin. A learned potential proposes how the ions follow a strain or a field, and directions in which it slides are pinned. That can leave one cell's modulus a fifth too high. The moduli are Voigt's averages, an upper bound. Neighbours are counted within 0.4 Å of the sum of their covalent radii but not across four-membered rings, and their means are over the atoms other than hydrogen. The mean bond length averages each kind of bond's median, and leaves out bonds to hydrogen. The formation energy is from the elements' crystals and molecules, with no correction. The electrons' responses are plain r²SCAN's. The spectrum is of independent electrons on a finer mesh, with the empty bands raised by HSE06's shift. The index is at 633 nm, from ε∞ in a finite field, with that spectrum's dispersion.", "check_against_measurements": {"summary": "Against measurements on deposited films, at their measured densities, this method's mean error, and its root-mean-square error in a change, were: Young's modulus 15% high and 31% (9 cases, and 4 with no value); index 31% high and 76% (10 cases, and 7 with no value); dielectric constant κ 4% low and 23% (13 cases, and 1 with no value). Over amorphous materials of all sorts, they were 1% high and 2% for 50 bond lengths, and 1% high and 13% for 53 coordination numbers. The index did no better than predicting no change. No formation energy or thermal conductivity was compared.", "properties": {"Young's modulus": {"bar": "missed, with an error in a change of 31%, against a bar of 22% and 143% for predicting no change", "least_change_taken_as_resolved": "37%"}, "dielectric constant κ": {"bar": "missed, with an error in a change of 23%, against a bar of 15% and 40% for predicting no change", "least_change_taken_as_resolved": "27%"}, "mean bond length": {"bar": "missed, with an error in a change of 2.7% among films, against a bar of 2% and 22% for predicting no change", "least_change_taken_as_resolved": "4%"}, "mean coordination number": {"bar": "missed, with an error in a change of 13% (15% among films), against a bar of 10% and 69% for predicting no change", "least_change_taken_as_resolved": "17%"}}, "failed": {"refractive index": "an error in a change of 76%, against a bar of 3.5% and 18% for predicting no change"}}, "atoms_in_the_cell": {"N": 34, "Si": 64}, "density_g_per_cm3": 2.403, "youngs_modulus_gpa": 151.905, "mean_coordination": 3.551, "mean_bond_length_angstrom": 2.037, "formation_energy_ev_per_atom": -0.451, "pressure_gpa": -6.912, "bulk_modulus_gpa": 82.007, "shear_modulus_gpa": 63.757, "hse06_gap_between_levels_at_gamma_ev": 0.282, "failures": ["It gave no response to a field. Its gap in r²SCAN is under 0.25 eV, which is too narrow for a finite field."], "structure_from_the_learned_potential": {"cubic_cell_side_angstrom": 11.625, "positions_angstrom": {"N": [[7.294, 3.217, 0.707], [6.698, 5.42, 10.436], [8.772, 10.297, 11.242], [8.293, 1.248, 10.425], [9.844, 6.494, 5.806], [1.919, 6.706, 8.287], [7.597, 8.02, 6.48], [6.34, 7.866, 9.042], [9.016, 9.036, 4.287], [11.193, 11.524, 10.741], [8.876, 0.83, 1.408], [10.487, 8.961, 6.566], [0.599, 7.822, 4.483], [7.511, 7.235, 2.612], [9.165, 8.354, 8.998], [1.321, 8.949, 1.946], [6.114, 9.18, 4.338], [6.104, 0.582, 0.801], [7.997, 5.754, 7.959], [8.107, 7.58, 11.431], [4.904, 10.947, 2.609], [9.613, 11.022, 8.573], [5.552, 6.518, 4.532], [1.916, 9.938, 11.008], [10.926, 8.759, 11.406], [10.326, 10.133, 2.207], [7.561, 10.058, 2.078], [3.323, 9.031, 8.846], [3.189, 9.09, 4.238], [2.978, 6.796, 2.895], [1.805, 8.888, 6.589], [0.037, 10.594, 4.791], [4.73, 8.209, 6.657], [0.316, 9.317, 8.88]], "Si": [[3.544, 3.166, 9.966], [6.425, 1.815, 5.566], [3.424, 3.929, 4.277], [9.451, 11.536, 10.246], [3.767, 6.238, 4.429], [9.124, 3.553, 3.431], [0.721, 1.49, 2.927], [4.102, 6.637, 1.539], [10.309, 9.433, 8.197], [4.721, 0.942, 1.947], [7.542, 8.885, 3.314], [1.976, 8.151, 3.33], [7.006, 3.859, 2.402], [3.39, 6.163, 9.173], [1.746, 8.488, 8.254], [3.469, 10.05, 10.206], [8.46, 6.567, 1.212], [9.232, 8.673, 10.758], [2.436, 9.931, 1.034], [4.594, 4.374, 8.234], [11.562, 6.312, 5.24], [8.959, 10.726, 1.314], [4.781, 8.76, 0.294], [8.461, 2.431, 9.101], [0.288, 9.919, 10.516], [3.072, 3.673, 6.6], [3.05, 5.226, 11.385], [10.121, 1.941, 2.014], [7.566, 1.5, 0.402], [10.075, 10.452, 3.967], [6.06, 7.932, 5.56], [0.974, 0.5, 5.068], [4.599, 10.145, 4.072], [1.744, 1.798, 9.013], [0.115, 1.895, 7.184], [5.315, 2.565, 3.577], [11.088, 4.899, 3.511], [3.195, 8.188, 5.754], [2.298, 0.679, 1.304], [4.359, 1.507, 6.972], [9.229, 5.158, 6.823], [9.57, 0.848, 7.562], [6.052, 10.524, 1.38], [9.895, 3.999, 10.099], [4.681, 7.957, 8.404], [3.4, 0.231, 5.308], [6.167, 6.15, 2.903], [0.909, 4.865, 0.843], [7.885, 4.661, 11.502], [8.398, 3.174, 5.599], [0.738, 1.203, 11.041], [11.072, 4.17, 7.966], [11.247, 8.745, 1.526], [9.181, 8.114, 5.736], [6.523, 7.199, 10.684], [3.858, 0.808, 9.279], [0.366, 9.124, 5.646], [8.678, 0.748, 5.397], [11.168, 3.066, 0.164], [6.933, 4.632, 8.848], [1.427, 3.72, 2.917], [7.799, 7.52, 8.153], [1.257, 5.448, 7.193], [10.801, 6.429, 1.735]]}}, "structure_relaxed_by_dft": {"cubic_cell_side_angstrom": 11.625, "positions_angstrom": {"N": [[7.335, 3.242, 0.695], [6.761, 5.428, 10.424], [8.788, 10.3, 11.252], [8.293, 1.244, 10.43], [9.839, 6.493, 5.813], [1.96, 6.701, 8.254], [7.593, 8.006, 6.468], [6.343, 7.86, 9.032], [9.01, 9.04, 4.291], [11.212, 11.522, 10.754], [8.882, 0.845, 1.406], [10.481, 8.946, 6.57], [0.581, 7.816, 4.475], [7.515, 7.238, 2.606], [9.158, 8.369, 9.003], [1.322, 8.99, 1.971], [6.103, 9.157, 4.332], [6.11, 0.6, 0.838], [8.006, 5.75, 7.956], [8.111, 7.583, 11.443], [4.912, 10.971, 2.639], [9.628, 11.033, 8.581], [5.529, 6.511, 4.513], [1.931, 9.908, 11.006], [10.927, 8.766, 11.413], [10.314, 10.141, 2.223], [7.557, 10.07, 2.086], [3.321, 9.03, 8.814], [3.185, 9.076, 4.252], [2.965, 6.795, 2.901], [1.792, 8.866, 6.58], [0.013, 10.598, 4.812], [4.72, 8.159, 6.66], [0.316, 9.307, 8.88]], "Si": [[3.566, 3.112, 9.951], [6.394, 1.841, 5.541], [3.408, 3.917, 4.276], [9.467, 11.541, 10.26], [3.751, 6.205, 4.425], [9.119, 3.572, 3.444], [0.701, 1.493, 2.908], [4.086, 6.672, 1.539], [10.309, 9.436, 8.195], [4.71, 0.963, 1.972], [7.543, 8.883, 3.312], [1.958, 8.148, 3.334], [7.02, 3.898, 2.376], [3.398, 6.166, 9.192], [1.744, 8.476, 8.246], [3.47, 10.051, 10.168], [8.499, 6.585, 1.232], [9.233, 8.675, 10.764], [2.464, 9.94, 1.044], [4.591, 4.389, 8.248], [11.564, 6.301, 5.252], [8.954, 10.738, 1.319], [4.74, 8.813, 0.316], [8.43, 2.444, 9.113], [0.303, 9.91, 10.515], [3.099, 3.65, 6.601], [3.069, 5.227, 11.375], [10.107, 1.973, 2.008], [7.564, 1.515, 0.404], [10.05, 10.467, 3.975], [6.054, 7.902, 5.551], [0.943, 0.494, 5.052], [4.597, 10.138, 4.084], [1.752, 1.784, 9.016], [0.115, 1.88, 7.199], [5.326, 2.625, 3.543], [11.077, 4.912, 3.509], [3.179, 8.153, 5.757], [2.305, 0.689, 1.32], [4.303, 1.466, 6.966], [9.223, 5.143, 6.81], [9.564, 0.854, 7.553], [6.046, 10.529, 1.393], [9.929, 3.973, 10.08], [4.681, 7.94, 8.407], [3.347, 0.151, 5.365], [6.15, 6.165, 2.875], [0.941, 4.869, 0.845], [7.946, 4.676, 11.485], [8.376, 3.171, 5.608], [0.768, 1.194, 11.053], [11.085, 4.185, 7.944], [11.252, 8.769, 1.54], [9.179, 8.106, 5.731], [6.521, 7.203, 10.678], [3.853, 0.759, 9.248], [0.355, 9.114, 5.645], [8.627, 0.735, 5.399], [11.198, 3.068, 0.164], [6.918, 4.638, 8.828], [1.42, 3.737, 2.918], [7.805, 7.518, 8.145], [1.284, 5.439, 7.185], [10.842, 6.447, 1.736]]}}, "run_times": ["melt and quenches on learned NEPs in LAMMPS, and an anneal on PET-MAD-S 1.6, 6 runs (97 to 102 atoms): 2,569 to 2,883 s each on 4 vCPUs (AMD EPYC).", "r²SCAN+rVV10 relaxation in VASP, 6 runs (97 to 102 atoms): 398 to 651 s each on 16 vCPUs (AMD EPYC, Intel Xeon).", "r²SCAN response to a field in VASP, 3 runs (97 to 102 atoms): 1,447 to 2,563 s each on 16 vCPUs (AMD EPYC).", "r²SCAN response to a field in VASP (again, by damped steps, as the Born charges had missed their sum rule), 2 runs (97 to 102 atoms): 5,334 to 6,887 s each on 16 vCPUs (AMD EPYC, Intel Xeon).", "r²SCAN+rVV10 force constants in VASP, 3 runs (97 to 102 atoms): 457 to 1,042 s each on 16 vCPUs (AMD EPYC, Intel Xeon).", "r²SCAN+rVV10 elastic constants in VASP, 6 runs (97 to 102 atoms): 678 to 1,372 s each on 16 vCPUs (AMD EPYC, Intel Xeon).", "HSE06 levels in VASP, 4 runs (97 to 102 atoms): 99 to 596 s each on 16 vCPUs (AMD EPYC, Intel Xeon).", "r²SCAN optical spectrum in VASP, 4 runs (97 to 102 atoms): 419 to 721 s each on 16 vCPUs (AMD EPYC).", "r²SCAN response to a field in VASP, with no result: 114 s on 16 vCPUs (AMD EPYC)."]}